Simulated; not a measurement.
{"title": "Oxidant's insertion, on α-cristobalite SiO₂(101) with 4.9 single silanols per nm²: first ZnMe₂ binds at O–H and loses Me as CH₄; and in this step O₃ enters the grafted atom's bond to Me", "sort": "oxidant's insertion", "process": "Steps of this sort occur in a co-reactant's half-cycle of atomic layer deposition. These molecules and this surface are one of many combinations that were calculated for comparison, and need not be a working process.", "equation": "O–ZnMe* + O₃ → O–Zn(OOOMe)*", "notation": "A star marks what is bound to the surface. The atoms before a grafted atom count the surface's hydrogens that its ligands have taken, and it may be bonded to more. Me is methyl.", "surface": "α-cristobalite SiO₂(101) with 4.9 single silanols per nm², carrying the product of O–H* + ZnMe₂ → O–ZnMe* + CH₄. Its Zn atom is bonded to one O of the face's own", "molecules": ["ZnMe₂, dimethylzinc", "O₃, ozone"], "series": [{"series": "on α-cristobalite SiO₂(101) with 4.9 single silanols per nm²: first ZnL₂ binds at O–H and loses L as HL; and in this step O₃ enters the grafted atom's bond to L", "what_changes": "the ligand L", "here": "Me"}], "method": {"slab": "The slab was cut from the bulk crystal, with two sheets of tetrahedra. Its lowest layers are held at the bulk's places, and their cut bonds are capped with H. Its top was annealed with the learned potential PET-MAD-S 1.6, and r²SCAN+rVV10 then chose among several forms. The cell has r²SCAN+rVV10's own lattice constants. For this record DFT relaxed all but the 40 held atoms of the slab's 116 (ZnSi₃₂CH₁₈O₆₄), in a periodic cell of 12.86 by 12.86 Å at 99° (1.63 nm²) that is 25 Å high.", "dft": "Plane-wave PAW DFT in our DFT code, with a cutoff of 540 eV (around which the plane waves fade out), the Γ point alone, Gaussian smearing of 0.01 eV and a dipole correction. Each gas is one molecule in a box, at the same cutoff. Structures were converged on r²SCAN+rVV10's own forces, to 0.03 eV/Å unless a doubt says otherwise, by our optimiser, in which a learned potential only chooses the next point. Each energy is then a single point with a search for lower electronic states, magnetic ones included. The values in HSE06-D3(BJ), rev-vdW-DF2, RPBE and ωB97M-V are such single points on r²SCAN+rVV10's structures, and not those methods' own minima or saddles. RPBE has no dispersion term, so can put a state that dispersion binds, as it does a large adsorbed molecule, far too high.", "search": "Paths were searched with the potential PET-MAD (PET-MAD-S 1.6, learned from r²SCAN without spin), with D3(BJ) added. From 1 choice of reacting atoms it relaxed 224 poses with the bonds half made, tried to climb from 32 of them to saddles, and drove the bonds from 20 other starts, and found 20 paths, repeats included. A second learned potential made 172 further searches for saddles and relaxed 200 poses of the adsorbed gas. 6 of the lowest paths were then tried in DFT. The record gives one that runs downhill from the gas if there is one, and otherwise the lowest, preferring those without side reactions. Each saddle has a negative curvature in DFT, and was followed down on both sides. A lower path, or another reaction altogether, may exist. Any barrier between the gas and the path's start wasn't searched for in DFT.", "clusters": "A value “on a cluster” is the slab's in ωB97M-V, plus the named method's less ωB97M-V's on CH8O5SiZn, which is cut from each structure around the reacting atoms, with H on its 4 cut bonds. A gas is its own cluster. Those runs are our DFT code's, all-electron and scalar-relativistic, with the functionals in x2c-TZVPPall with added diffuse functions, and with no counterpoise correction. CCSD(T) is on restricted Hartree–Fock orbitals, with a frozen core and frozen natural orbitals, in x2c-TZVPPall, and MP2 adds the step to x2c-QZVPPall with diffuse functions, without extrapolating. Whatever the cluster leaves out, such as most of a molecule's binding by dispersion, stays the hybrid's.", "zero_point_terms": "They are harmonic, from the vibrations of 9 atoms at and around the reacting bonds, with all the others held. Each is for r²SCAN+rVV10's own states, and needn't suit a method whose value is between others."}, "known_errors": ["This sort of step hasn't been checked against measurements. Where 17 of our saddles' energies from the gas were set against experiments, mostly for small molecules on silicon and metals, r²SCAN+rVV10 was off by 0.38 eV on average (70% of their mean size), and too low in 16. On the same structures the error was 0.30 eV (55%) in rev-vdW-DF2, 0.28 eV (51%) in RPBE.", "In 97 random steps of this kind, searched with one potential, a second search with twice the tries found a path more than 0.1 eV lower, or one with no barrier, in 16, where barriers averaged 0.9 eV. Three slower ones hadn't ended, and neither search can find a mechanism that wasn't among its routes.", "On our structures, mostly of non-metals, VASP's single points repeated 133 of r²SCAN+rVV10's barriers to 0.008 eV on average (1% of their mean size), and 159 reaction energies to 0.012 eV (1%). A finer k-mesh moved such values by under 0.01 eV on average (under 1%), and by 0.17 eV at most.", "Energies are electronic ones, extrapolated to no smearing, with no zero-point, thermal or entropy terms and no spin–orbit coupling. They hold for this slab and coverage, and the slab's size wasn't varied for this case."], "doubts": ["Ozone is partly a diradical, which one determinant describes poorly, so its barriers are less sure than the others'.", "Some of these results are doubtful; see the notes after them."], "reacting_bonds": {"site_and_mechanism": "with an end oxygen going to each atom", "bonds_to_form": ["Zn112–O117", "C113–O119"], "bonds_to_break": ["Zn112–C113"]}, "outcome": "One saddle was found on the path.", "values": [{"quantity": "barrier", "definition": "The energy of the saddle less that of the path's start.", "eV": {"r²SCAN+rVV10": 0.17, "CCSD(T) on a cluster": null, "HSE06-D3(BJ)": 0.18, "rev-vdW-DF2": 0.03, "RPBE": -0.01, "ωB97M-V": 0.19}, "agreement": "The slab's 4 methods with dispersion span 0.16 eV, or 94% of r²SCAN+rVV10's value.", "zero_point_term_to_add_eV": {"r²SCAN+rVV10": 0.01}}, {"quantity": "saddle's energy from the gas", "definition": "The energy of the saddle less that of the reactants apart. It's negative where the saddle lies below the gas's level.", "eV": {"r²SCAN+rVV10": -0.82, "CCSD(T) on a cluster": null, "HSE06-D3(BJ)": -0.45, "rev-vdW-DF2": -0.38, "RPBE": 0.19, "ωB97M-V": -0.5}, "agreement": "The slab's 4 methods with dispersion agree on the sign, and span 0.44 eV, or 54% of r²SCAN+rVV10's value. RPBE, without dispersion, has the opposite sign to r²SCAN+rVV10.", "zero_point_term_to_add_eV": {"r²SCAN+rVV10": 0.0}}, {"quantity": "reverse barrier", "definition": "The energy of the saddle less that of the path's end.", "eV": {"r²SCAN+rVV10": 1.95, "CCSD(T) on a cluster": null, "HSE06-D3(BJ)": 2.23, "rev-vdW-DF2": 1.96, "RPBE": 1.81, "ωB97M-V": 2.45}, "agreement": "The slab's 4 methods with dispersion span 0.50 eV, or 26% of r²SCAN+rVV10's value.", "zero_point_term_to_add_eV": {"r²SCAN+rVV10": -0.17}}, {"quantity": "largest rise", "definition": "Each method's own largest rise from one state to a later one, between the reactants and the products, among the states that it calculated. In r²SCAN+rVV10 it's from the path's start to the saddle.", "eV": {"r²SCAN+rVV10": 0.17, "CCSD(T) on a cluster": null, "HSE06-D3(BJ)": 0.18, "rev-vdW-DF2": 0.03, "RPBE": 0.2, "ωB97M-V": 0.19}, "agreement": "The slab's 4 methods with dispersion span 0.16 eV, or 94% of r²SCAN+rVV10's value.", "zero_point_term_to_add_eV": {"r²SCAN+rVV10": 0.01}}, {"quantity": "adsorption energy, with the surface already a radical", "definition": "The energy of the path's start less that of the reactants apart. In that state the surface already has unpaired spins, so the gas isn't merely adsorbed. Only places near the reacting sites were searched.", "eV": {"r²SCAN+rVV10": -0.99, "CCSD(T) on a cluster": null, "HSE06-D3(BJ)": -0.63, "rev-vdW-DF2": -0.4, "RPBE": 0.2, "ωB97M-V": -0.69}, "agreement": "The slab's 4 methods with dispersion agree on the sign, and span 0.59 eV, or 60% of r²SCAN+rVV10's value. RPBE, without dispersion, has the opposite sign to r²SCAN+rVV10.", "zero_point_term_to_add_eV": {"r²SCAN+rVV10": -0.01}}, {"quantity": "reaction energy", "definition": "The energy of the path's end less that of the reactants apart. It's negative where the step releases energy. The product is the minimum in which this path ends, and may not be the lowest.", "eV": {"r²SCAN+rVV10": -2.77, "CCSD(T) on a cluster": null, "HSE06-D3(BJ)": -2.67, "rev-vdW-DF2": -2.34, "RPBE": -1.62, "ωB97M-V": -2.95}, "agreement": "The slab's 4 methods with dispersion agree on the sign, and span 0.61 eV, or 22% of r²SCAN+rVV10's value. RPBE, without dispersion, has the same sign as r²SCAN+rVV10.", "zero_point_term_to_add_eV": {"r²SCAN+rVV10": 0.17}}], "rate_constants": {"about": "log₁₀ of rates in s⁻¹ over one saddle at one site, by harmonic transition-state theory. Each takes its method's energies, and r²SCAN+rVV10's quantum vibrations of the atoms that the zero-point terms cover, with those under 50 cm⁻¹ raised to that. The spread is that of the methods with dispersion. It isn't the whole error, since tunnelling, other paths, anharmonic motion and the other atoms' entropy are left out. None is given where a barrier is too low for the theory, or from a molecule that the method binds by under 3kT. They haven't been checked against measurements, and aren't rates of growth or etching.", "tables": [{"of": "From the gas over the saddle. It's for a free site and an ideal gas at 1 Torr, and holds while adsorbed molecules mostly desorb again. None is given where they would mostly fill the site.", "rates": [{"celsius": 300, "log10_per_second": {"r²SCAN+rVV10": null, "HSE06-D3(BJ)": null, "rev-vdW-DF2": 4.8, "RPBE": -0.2, "ωB97M-V": null}}, {"celsius": 400, "log10_per_second": {"r²SCAN+rVV10": null, "HSE06-D3(BJ)": null, "rev-vdW-DF2": 4.4, "RPBE": 0.1, "ωB97M-V": null}}]}, {"of": "From the path's start over the saddle. The molecule can desorb instead, so this doesn't rank gases by how readily they react.", "rates": [{"celsius": 100, "log10_per_second": {"r²SCAN+rVV10": 9.9, "HSE06-D3(BJ)": 9.7, "rev-vdW-DF2": 11.8, "RPBE": null, "ωB97M-V": 9.6}, "spread_in_decades": 2.2}, {"celsius": 200, "log10_per_second": {"r²SCAN+rVV10": 10.4, "HSE06-D3(BJ)": 10.2, "rev-vdW-DF2": 11.9, "RPBE": null, "ωB97M-V": 10.1}, "spread_in_decades": 1.8}, {"celsius": 300, "log10_per_second": {"r²SCAN+rVV10": 10.7, "HSE06-D3(BJ)": 10.6, "rev-vdW-DF2": 11.9, "RPBE": null, "ωB97M-V": 10.5}, "spread_in_decades": 1.4}, {"celsius": 400, "log10_per_second": {"r²SCAN+rVV10": 10.9, "HSE06-D3(BJ)": 10.8, "rev-vdW-DF2": 12.0, "RPBE": null, "ωB97M-V": 10.7}, "spread_in_decades": 1.3}]}, {"of": "Backwards from the path's end over the saddle.", "rates": [{"celsius": 100, "log10_per_second": {"r²SCAN+rVV10": -10.5, "HSE06-D3(BJ)": -14.3, "rev-vdW-DF2": -10.6, "RPBE": -8.7, "ωB97M-V": -17.3}, "spread_in_decades": 6.8}, {"celsius": 200, "log10_per_second": {"r²SCAN+rVV10": -5.2, "HSE06-D3(BJ)": -8.2, "rev-vdW-DF2": -5.3, "RPBE": -3.8, "ωB97M-V": -10.6}, "spread_in_decades": 5.4}, {"celsius": 300, "log10_per_second": {"r²SCAN+rVV10": -1.8, "HSE06-D3(BJ)": -4.2, "rev-vdW-DF2": -1.9, "RPBE": -0.6, "ωB97M-V": -6.2}, "spread_in_decades": 4.4}, {"celsius": 400, "log10_per_second": {"r²SCAN+rVV10": 0.7, "HSE06-D3(BJ)": -1.4, "rev-vdW-DF2": 0.6, "RPBE": 1.7, "ωB97M-V": -3.1}, "spread_in_decades": 3.8}]}]}, "notes": ["A separate search over sites and conformers found no product of this equation alone that lies more than 0.05 eV below this path's.", "CCSD(T) on a cluster gave no energy for the arriving gas, the path's start and the saddle. A closed shell or a doublet on the cluster can't stand for the slab's spin.", "rev-vdW-DF2's values are less sure, since the program warned of the path's start (changed order).", "RPBE's values are less sure, since the program warned of the path's start (changed order)."], "states": {"about": "All of these are r²SCAN+rVV10's, unless a key names another method. An atom's number is its place in the cell, and a bonded neighbour is any atom within about 1.3 times the sum of the covalent radii, which at a saddle can be a mere contact. Energies count from the surface before the step, with any arriving gas far away. An imaginary wavenumber is from DFT's curvature along a direction that the optimiser's model gave, so its size is a lower limit. Stiff vibrations are the harmonic ones above 1300 cm⁻¹, of the atoms around the reacting bonds alone. Atoms' moments are Hirshfeld's. A slab's gap and edges are those of the whole thin slab at its k-points, surface states and underside included, so they aren't the material's own. Where a molecule has no bound empty level, its LUMO is a state of its box. The dipole is the whole cell's, and is positive where its positive end is on top.", "in_order": [{"state": "the surface before the step", "is": "a minimum", "lengths_Å": {"Zn112–C113": 1.9}, "stiff_vibrations_per_cm": [1455, 1460, 3032, 3110, 3122], "bonded_neighbours_Å": {"Zn112": "O98 1.82, C113 1.90", "C113": "H114 1.09, H115 1.09, H116 1.09, Zn112 1.90"}, "bader_charges_e": {"Zn112": 1.04, "C113": -0.34}, "gap_eV": {"r²SCAN+rVV10": 5.63, "HSE06-D3(BJ)": 6.39}, "band_edges_from_the_vacuum_eV": {"r²SCAN+rVV10": {"highest_filled": -7.16, "lowest_empty": -1.53}, "HSE06-D3(BJ)": {"highest_filled": -7.76, "lowest_empty": -1.37}}, "dipole_e_Å": 0.07}, {"state": "the arriving gas", "is": "a molecule of O₃", "bonded_neighbours_Å": {"O117": "O118 1.27", "O119": "O118 1.27"}, "bader_charges_e": {"O117": -0.1, "O119": -0.1}, "moments_muB": {"molecule": 0.0, "O117": 0.34, "O119": -0.34}, "homo_lumo_gap_eV": {"r²SCAN+rVV10": 2.37, "HSE06-D3(BJ)": 4.42}}, {"state": "the path's start", "is": "a minimum", "energy_eV": -0.99, "lengths_Å": {"Zn112–O117": 2.1, "C113–O119": 2.97, "Zn112–C113": 2.31}, "stiff_vibrations_per_cm": [1390, 1395, 3081, 3253, 3271], "bonded_neighbours_Å": {"Zn112": "O98 1.84, O119 2.03, O117 2.10, O104 2.13, C113 2.31", "C113": "H116 1.08, H114 1.08, H115 1.08, Zn112 2.31", "O117": "O118 1.35, Zn112 2.10", "O119": "O118 1.34, Zn112 2.03"}, "bader_charges_e": {"Zn112": 1.33, "C113": -0.17, "O117": -0.45, "O119": -0.38, "sum over the atoms from the gas": -0.71}, "moments_muB": {"cell": -2.0, "C113": -0.62, "O118": -0.42, "O119": -0.35, "O117": -0.24}, "gap_eV": {"r²SCAN+rVV10": 1.86, "HSE06-D3(BJ)": 3.31}, "dipole_e_Å": 0.0, "other_bonds_since_the_reactants": "Zn112–O119 formed"}, {"state": "the saddle", "is": "a saddle", "energy_eV": -0.82, "lengths_Å": {"Zn112–O117": 1.96, "C113–O119": 2.41, "Zn112–C113": 2.47}, "angles_deg": {"C113–Zn112–O117": 103, "Zn112–C113–O119": 53}, "imaginary_wavenumber_per_cm": 168, "stiff_vibrations_per_cm": [1387, 1424, 3072, 3239, 3291], "bonded_neighbours_Å": {"Zn112": "O98 1.81, O117 1.96, O119 2.17, O104 2.20", "C113": "H114 1.08, H115 1.08, H116 1.09", "O117": "O118 1.41, Zn112 1.96", "O119": "O118 1.31, Zn112 2.17"}, "bader_charges_e": {"Zn112": 1.34, "C113": -0.11, "O117": -0.52, "O119": -0.3, "sum over the atoms from the gas": -0.74}, "moments_muB": {"cell": 0.0, "C113": 0.56, "O118": -0.32, "O119": -0.29}, "gap_eV": {"r²SCAN+rVV10": 2.02, "HSE06-D3(BJ)": 3.3}, "dipole_e_Å": 0.09}, {"state": "the path's end", "is": "a minimum", "energy_eV": -2.77, "lengths_Å": {"Zn112–O117": 1.9, "C113–O119": 1.43, "Zn112–C113": 3.15}, "stiff_vibrations_per_cm": [1436, 1463, 1499, 3036, 3125, 3133], "bonded_neighbours_Å": {"Zn112": "O98 1.80, O117 1.90, O104 2.18, O119 2.24", "C113": "H114 1.09, H115 1.09, H116 1.09, O119 1.43", "O117": "O118 1.43, Zn112 1.90", "O119": "C113 1.43, O118 1.46, Zn112 2.24"}, "bader_charges_e": {"Zn112": 1.35, "C113": 0.49, "O117": -0.59, "O119": -0.62, "sum over the atoms from the gas": -1.28}, "gap_eV": {"r²SCAN+rVV10": 4.36, "HSE06-D3(BJ)": 5.68}, "dipole_e_Å": 0.1, "other_bonds_since_the_reactants": "Zn112–O119 formed"}]}, "structures": {"about": "Positions in Å of the reacting groups and the atoms that hold them, with the vacuum along +z. The slab is periodic in its plane, so two bonded atoms may be printed a cell apart. The minima and saddles are r²SCAN+rVV10's.", "the path's start": "O98 1.36 11.28 13.88; O104 4.72 11.42 14.11; Zn112 2.79 11.54 15.00; C113 2.81 9.36 15.77; H114 1.80 9.42 16.17; H115 3.64 9.46 16.46; H116 2.96 8.83 14.84; O117 3.06 13.59 15.34; O118 3.21 13.39 16.67; O119 3.11 12.08 16.93", "the saddle": "O98 1.37 11.18 13.90; O104 4.68 11.48 14.11; Zn112 2.68 11.94 14.89; C113 3.39 10.45 16.72; H114 2.79 10.26 17.59; H115 4.34 10.95 16.85; H116 3.25 9.79 15.87; O117 3.18 13.72 15.55; O118 2.71 13.52 16.86; O119 2.00 12.42 16.89", "the path's end": "O98 1.40 11.18 13.90; O104 4.69 11.48 14.12; Zn112 2.70 12.16 14.68; C113 4.37 11.89 17.34; H114 4.46 12.26 18.36; H115 5.06 12.40 16.67; H116 4.54 10.81 17.32; O117 3.09 13.84 15.47; O118 2.76 13.49 16.82; O119 3.02 12.06 16.89"}, "notes_on_the_results": {"doubts": ["In the path's start the surface's own atoms have moments of 1.0 μB in all, where they had almost none. So an electron has already passed, or a bond has opened, and any value that counts from that state isn't from the unreacted gas.", "The total spin changes between the reactants apart and the path's start. The crossing between the spin states wasn't calculated, and may lie higher or slow the step.", "The total spin changes between the path's start and the saddle. The crossing between the spin states wasn't calculated, and may lie higher or slow the step.", "The program warned of the electronic state or energy of the path's start (changed order)."]}, "run_times": ["search for the lowest product with the learned potential PET-MAD and D3(BJ), 2 runs (119 to 121 atoms): 305 to 399 s each on 16 vCPUs (Intel Xeon).", "first guesses at the step's saddles with the learned potential PET-MAD and D3(BJ), 2 runs (119 to 121 atoms): 542 to 556 s each on 16 vCPUs (AMD EPYC).", "relaxations with a learned potential, and not DFT, 3 runs (116 to 119 atoms): 20 to 68 s each on one shared H100.", "checks of the proposed structures with the learned potential PET-MAD and D3(BJ), 3 runs (119 to 121 atoms): 27 to 169 s each on 8 vCPUs (AMD EPYC, Intel Xeon).", "r²SCAN+rVV10 relaxation in our DFT code, with the learned potential PET-MAD choosing the steps, 15 runs (112 to 119 atoms): 32 to 304 s each on 16 vCPUs (AMD EPYC, Intel Xeon).", "r²SCAN+rVV10 single point in our DFT code, with a search for lower electronic states, 18 runs (112 to 119 atoms): 43 to 375 s each on 16 vCPUs (AMD EPYC, AMD EPYC 9755).", "r²SCAN+rVV10 relaxation of a molecule in our DFT code, with the learned potential PET-MAD choosing the steps, 3 runs (3 to 9 atoms): 17 to 55 s each on 8 vCPUs (AMD EPYC).", "r²SCAN+rVV10 single point of a molecule in our DFT code, with a search for lower electronic states, 3 runs (3 to 9 atoms): 19 to 55 s each on 8 vCPUs (AMD EPYC).", "search for the step's paths with the learned potential PET-MAD and D3(BJ) (119 atoms): 3,419 s on 16 vCPUs (AMD EPYC).", "searches for saddles and their ends with a learned potential, and not DFT, 3 runs (119 atoms): 41 to 640 s each on one shared H100.", "turning groups about their bonds, with no energies: 2 s on 4 vCPUs (Intel Xeon).", "r²SCAN+rVV10 search for saddles and their ends in our DFT code, with the learned potential PET-MAD choosing the steps (119 atoms): 2,523 s on 16 vCPUs (AMD EPYC).", "rev-vdW-DF2 single point of a molecule in our DFT code, with a search for lower electronic states (3 atoms): 19 s on 8 vCPUs (AMD EPYC).", "RPBE single point of a molecule in our DFT code, with a search for lower electronic states (3 atoms): 10 s on 8 vCPUs (AMD EPYC).", "HSE06-D3(BJ) single point of a molecule in our DFT code, with a search for lower electronic states (3 atoms): 12 s on 8 vCPUs (AMD EPYC).", "ωB97M-V single point of a molecule in our DFT code, with a search for lower electronic states (3 atoms): 31 s on 8 vCPUs (AMD EPYC).", "rev-vdW-DF2 single point in our DFT code, with a search for lower electronic states (116 atoms): 37 s on 16 vCPUs (AMD EPYC).", "RPBE single point in our DFT code, with a search for lower electronic states (116 atoms): 102 s on 16 vCPUs (Intel Xeon).", "HSE06-D3(BJ) single point in our DFT code, with a search for lower electronic states (116 atoms): 15 s on one H100.", "ωB97M-V single point in our DFT code, with a search for lower electronic states (116 atoms): 30 s on one H100.", "rev-vdW-DF2 single points on 3 structures in our DFT code, with a search for lower electronic states (119 atoms): 556 s on 16 vCPUs (AMD EPYC 9755).", "RPBE single points on 3 structures in our DFT code, with a search for lower electronic states (119 atoms): 369 s on 16 vCPUs (AMD EPYC).", "HSE06-D3(BJ) single points on 3 structures in our DFT code, with a search for lower electronic states (119 atoms): 1,562 s on 16 vCPUs (Intel Xeon Platinum 8488C).", "ωB97M-V single points on 3 structures in our DFT code, with a search for lower electronic states (119 atoms): 3,612 s on 16 vCPUs (AMD EPYC 9755).", "r²SCAN+rVV10 force constants by finite differences in our DFT code, 4 runs (116 to 119 atoms): 515 to 1,815 s each on 16 vCPUs (AMD EPYC, AMD EPYC 9755, Intel Xeon 6975P-C).", "r²SCAN+rVV10 force constants by finite differences in our DFT code (3 atoms): 103 s on 8 vCPUs (AMD EPYC).", "single points of a molecule or a capped cluster in HSE06-D3(BJ), ωB97M-V, r²SCAN+rVV10, in a triple-zeta basis, in our DFT code, 2 runs (13 to 16 atoms): 9 to 12 s each on 8 vCPUs (AMD EPYC, AMD EPYC 9755).", "CCSD(T) of a molecule or a capped cluster in a triple-zeta basis, with MP2 in a quadruple-zeta one, in our DFT code, 2 runs (13 to 16 atoms): 20 to 100 s each on 16 vCPUs (AMD EPYC, Intel Xeon)."]}